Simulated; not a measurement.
{"formula": "TlCl", "space_group": "Pm-3m", "property": "a U for most anions' p and metals' d shells, and the gap", "method": {"name": "ACBN0, starting from the crystal as relaxed in r²SCAN+rVV10", "program": "Octopus 16.4; Quantum ESPRESSO 7.5", "run_in": "PBEsol+U by ACBN0", "as_run": ["Octopus calculated a U, less its J, for each shell below, from its own orbitals and occupations by ACBN0, self-consistently in PBEsol, without spin or spin–orbit coupling and with no atom moved."], "by_quantity": ["band gap: PBEsol with ACBN0's U's"], "in_general": "ACBN0 gives most anions' p shells and most metals' filled or filling d shells a U, from their Hartree–Fock energy, self-consistently in PBEsol without spin–orbit coupling. Its orbitals aren't orthogonalised, which can change gaps by 1 eV. A magnet starts from its ground state's order, and its orbitals' states aren't searched. On 67 crystals, four magnetic, our tests missed measured gaps by 0.5 eV on average, and by up to 2.4. Octopus calculates the U's and the bands, and Quantum ESPRESSO checks the gap with the same U's. Our own scripts read the gaps from them."}, "notes": ["Octopus calculated a U, less its J, for each shell below, from its own orbitals and occupations by ACBN0, self-consistently in PBEsol, without spin or spin–orbit coupling and with no atom moved.", "Hubbard U: Tl 5d 13.80 and Cl 3p 5.64 eV. No other shell gets one. A state counts towards a U by its share on that shell, so the U is smaller, often by half, where the shell's band mixes with another.", "The band edges were sought on the k-mesh, and at the ground state's own edges and nearest valleys."], "values": {"band_gap_by_ACBN0_in_eV": 2.73, "mean_U_of_the_most_electronegative_anion's_p_shell_by_ACBN0_in_eV": 5.6}, "structure": {"cell": {"a": 3.794}, "sites": [["Tl", "1a", 0, 0, 0], ["Cl", "1b", 0.5, 0.5, 0.5]], "relaxed_in": "r²SCAN+rVV10", "starting_structure": "a measured one from the Crystallography Open Database"}, "notes_on_the_results": {"notes": ["Band gap: those U's give 2.73 eV (Quantum ESPRESSO, which checks it, gives 2.71 eV). It is direct. In plain PBEsol, on the same structure, the gap is 1.84 eV."]}, "run_times": {"this_calculation": ["Octopus, PBEsol ACBN0 self-consistent DFT+U ground state with a second run without U (2 atoms, 4×4×4 k-mesh, 22×22×22 real-space grid): 44 s on 16 vCPUs (AMD EPYC)."]}}